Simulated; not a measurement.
{"formula": "Ba3Np2O4N3", "space_group": "P-1", "property": "orbital make-up of the electronic states", "method": {"name": "r²SCAN, with Löwdin's projections of the states", "program": "our DFT code", "known_error": "In our tests on 61 crystals, our DFT code and VASP agreed within 0.05 eV on a centre and 1 point on a share nine times in ten, but another choice of orbitals often changes a share by 10 to 60% of itself, and typically moves a centre by 0.1 eV, or by 0.3 for an early metal's d and 0.7 for a metal's p."}, "notes": ["Our DFT code projects the states on free atoms' orbitals, made orthogonal by Löwdin's method, and our own script averages over energy, so counts and shares are approximate.", "A shell's centre is the mean energy of the middle 80% of its filled states, over all its element's atoms, and its marks are the means around their 10% and 90% points. Its count includes its share of the bonds, so a formally empty shell has one too.", "What a shell has below the lowest energy that is counted, as in the 2s bands of N, O and F, is left out, so its count can be short.", "Energies are from the valence-band top, and states are counted down to −12 eV, or −17 for Ba 5p. A shell may have gaps between its marks, so its centre is a mean and needn't be a level. Weight in a distant band can pull a mark far out, and the centre too.", "In reality the 5f states of Np are much changed by spin–orbit coupling and by correlation, which are left out, so their figures are only a rough guide.", "The shares of the highest filled and the lowest empty state are means over any states that are degenerate with them. Those within 0.3 eV can differ, since a flatter band nearby can outweigh that state.", "The rest of the states lies in shells that aren't named, such as most elements' outer s, or in no orbital, as between the atoms. Most metals' empty p shells aren't projected on, so their neighbours' counts and shares take in part of that weight.", "The empty d shell of Ba is projected on for the shares, and not for the counts.", "The d shells of Ba and Np are wide enough to take in part of the neighbours' states, so their weight in the filled states can be too high.", "These states are calculated without spin–orbit coupling, which would split Ba 5p.", "The remaining notes are on the crystal's structure and ground state.", "A partly filled 5f shell has several states in r²SCAN, and a calculation can end in one that is up to 0.1 eV per atom above the lowest, with another gap and another ranking of the magnetic orders. An order of the 5f electrons can distort a crystal far more here than it really does: in our tests it strained a cubic one by 3.5%.", "The ground state's moments on neptunium are the spins alone, without the orbital moments that spin–orbit coupling brings. The real moments on neptunium, and their order, may be quite different, or they may vanish.", "r²SCAN puts the filled 5f levels of neptunium too high and the empty ones too low, so the real gap may be much wider than r²SCAN's. Spin–orbit coupling, which is left out, splits the 5f bands of neptunium, and may change the band gap markedly.", "r²SCAN can choose the wrong magnetic order, or give one to a crystal that really has none."], "structure": {"cell": {"a": 6.189, "b": 6.199, "c": 11.38, "alpha": 74.33, "beta": 89.76, "gamma": 88}, "sites": [["Ba", "2i", 0.2365, 0.4447, 0.1279], ["Ba", "2i", 0.2446, 0.076, 0.8702], ["Ba", "2i", 0.245, 0.2555, 0.4996], ["Np", "2i", 0.2517, 0.6501, 0.6968], ["Np", "2i", 0.2518, 0.8505, 0.3067], ["O", "2i", 0.001, 0.4077, 0.6763], ["O", "2i", 0.2196, 0.5007, 0.8952], ["O", "2i", 0.2294, 0.9122, 0.1193], ["O", "2i", 0.4995, 0.886, 0.7253], ["N", "2i", 0.0255, 0.8721, 0.7015], ["N", "2i", 0.272, 0.788, 0.4856], ["N", "2i", 0.4749, 0.4253, 0.6933]], "relaxed_in": "r²SCAN", "starting_structure": "a calculated one from the Alexandria database"}, "values": {"filled_shells": {"Ba 5p": {"electrons_per_atom": 5.9, "centre_eV": -12.79, "lower_mark_eV": -13.2, "upper_mark_eV": -11.6}, "Np 6d": {"electrons_per_atom": 1.8, "centre_eV": -3.89, "lower_mark_eV": -6.4, "upper_mark_eV": -2.1}, "Np 5f": {"electrons_per_atom": 3.8, "centre_eV": -1.66, "lower_mark_eV": -3.7, "upper_mark_eV": -0.2}, "O 2p": {"electrons_per_atom": 4.9, "centre_eV": -3.61, "lower_mark_eV": -4.7, "upper_mark_eV": -2.2}, "N 2p": {"electrons_per_atom": 3.8, "centre_eV": -2.5, "lower_mark_eV": -4.1, "upper_mark_eV": -1.3}}, "shares_within_0.3_eV_of_the_valence_band_top_percent": {"Np 5f": 87, "O 2p": 5, "N 2p": 4, "Np 6d": 2, "Ba 5d": 1, "the rest": 1}, "shares_within_0.3_eV_of_the_conduction_band_bottom_percent": {"Np 5f": 87, "O 2p": 6, "Ba 5d": 3, "N 2p": 2, "Np 6d": 1, "the rest": 2}, "shares_of_the_highest_filled_state_percent": {"Np 5f": 86, "O 2p": 6, "N 2p": 5, "Ba 5d": 2, "the rest": 2}, "shares_of_the_lowest_empty_state_percent": {"Np 5f": 90, "Ba 5d": 4, "O 2p": 2, "N 2p": 1, "the rest": 1}}, "ground_state": {"method": "r²SCAN", "program": "our DFT code", "energy_above_hull_meV_per_atom": null, "magnetic_order": "antiferromagnetic"}, "notes_on_the_results": {"notes": ["The highest energy at which Ba 5p holds most of the states is −12.23 eV, and the next band begins 0.35 eV above that.", "The remaining notes are on the crystal's structure and ground state.", "The crystal's relaxation began in space group Immm with 12 atoms in the primitive cell, and didn't keep that symmetry.", "The f electrons can settle in several states here, and a plain start needn't reach the lowest. So after a first relaxation and search of the magnetic orders, our DFT code searched for it, on coarse settings and with no symmetry imposed. The r²SCAN structure and order were then found again, starting from that search's orbitals. A lower state may still exist, as in a larger cell. The crystal isn't compared with competing phases, since their orbitals weren't searched in that way. The ground state wasn't run with spin–orbit coupling, since such a run can't be started from chosen orbitals here."]}, "run_times": {"this_property": ["Our DFT code, r²SCAN single point with density of states, 2 runs (24 atoms, 75 k-points, 450-point k-mesh for the density of states, spin-polarised): 13 to 22 min each on 16 vCPUs (Intel Xeon).", "Of these, the runs added for the analysis of the shells (methods run: r²SCAN) used 3.4 vCPU-hours.", "Of these, the runs added for the analysis of the band edges (methods run: r²SCAN) used 5.9 vCPU-hours.", "A calculation may also rest on runs that weren't added for it."]}}